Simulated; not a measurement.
{"formula": "Ca2Pt6GaB", "space_group": "R-3m", "property": "orbital make-up of the electronic states", "method": {"name": "r²SCAN, with Löwdin's projections of the states", "program": "our DFT code", "known_error": "In our tests on 61 crystals, our DFT code and VASP agreed within 0.05 eV on a centre and 1 point on a share nine times in ten, but another choice of orbitals often changes a share by 10 to 60% of itself, and typically moves a centre by 0.1 eV, or by 0.3 for an early metal's d and 0.7 for a metal's p."}, "notes": ["Our DFT code projects the states on free atoms' orbitals, made orthogonal by Löwdin's method, and our own script averages over energy, so counts and shares are approximate.", "A shell's centre is the mean energy of the middle 80% of its filled states, over all its element's atoms, and its marks are the means around their 10% and 90% points. Its count includes its share of the bonds, so a formally empty shell has one too.", "Energies are from the Fermi level, and states are counted down to −12 eV, or −17 for Ga 4s, Ga 4p and B 2p. A shell may have gaps between its marks, so its centre is a mean and needn't be a level. Weight in a distant band can pull a mark far out, and the centre too.", "Densities of states are of both spins, and are converged to about 5%, except beside narrow peaks and in dips. Those at the Fermi level are averaged over about 0.1 eV, so beside a steep edge they take in its tail.", "The rest of the states lies in shells that aren't named, such as most elements' outer s, or in no orbital, as between the atoms. Most metals' empty p shells aren't projected on, so their neighbours' counts and shares take in part of that weight.", "The empty d shell of Ca is projected on for the shares, and not for the counts.", "The d shell of Ca is wide enough to take in part of the neighbours' states, so its weight at the Fermi level can be too high.", "These states are calculated without spin–orbit coupling, which would split Pt 5d."], "values": {"filled_shells": {"Pt 5d": {"electrons_per_atom": 9.1, "centre_eV": -3.11, "lower_mark_eV": -5.5, "upper_mark_eV": -1.3}, "Ga 4s": {"electrons_per_atom": 1.3, "centre_eV": -7.31, "lower_mark_eV": -8.9, "upper_mark_eV": -2.8}, "Ga 4p": {"electrons_per_atom": 2.5, "centre_eV": -3.6, "lower_mark_eV": -6.4, "upper_mark_eV": -1.0}, "B 2p": {"electrons_per_atom": 2.7, "centre_eV": -5.17, "lower_mark_eV": -7.4, "upper_mark_eV": -0.8}}, "states_at_the_fermi_level_per_eV_per_atom": 0.38, "mean_states_per_eV_per_atom_in_ranges_from_the_fermi_level": {"−1.5 to 0 eV": 0.64, "−0.3 to 0 eV": 0.38, "0 to 0.3 eV": 0.33, "0 to 1.5 eV": 0.25}, "shares_at_the_fermi_level_percent": {"Pt 5d": 44, "Ga 4p": 11, "B 2p": 9, "Ca 3d": 8, "Ga 4s": 1, "the rest": 26}, "states_at_the_fermi_level_per_eV_per_atom_of_its_element": {"Ca 3d": 0.16, "Pt 5d": 0.28, "Ga 4s": 0.026, "Ga 4p": 0.43, "B 2p": 0.36}}, "structure": {"cell": {"a": 5.621, "c": 19.376}, "sites": [["Ca", "6c", 0, 0, 0.2903], ["Pt", "18h", 0.1601, 0.8399, 0.103], ["Ga", "3a", 0, 0, 0], ["B", "3b", 0, 0, 0.5]], "relaxed_in": "r²SCAN", "starting_structure": "a calculated one from the Alexandria database"}, "ground_state": {"method": "r²SCAN", "program": "our DFT code", "energy_above_hull_meV_per_atom": 45, "magnetic_order": "none"}, "notes_on_the_results": {"notes": ["Within 1.5 eV of the Fermi level the density of states, per eV and atom and averaged over about 0.1 eV, is highest (1.51) at −1.40 eV. Within 1.5 eV of the Fermi level it is lowest (0.19) at +0.85 eV."]}, "run_times": {"this_property": ["Our DFT code, r²SCAN single point with density of states, 2 runs (10 atoms, 8×8×8 k-mesh, 14×14×14 k-mesh for the density of states): 22 s each on 16 vCPUs (AMD EPYC).", "Of these, the runs added for the analysis of the shells (methods run: r²SCAN) used 5.9 vCPU-minutes.", "Of these, the runs added for the analysis of the Fermi level (methods run: r²SCAN) used 5.9 vCPU-minutes.", "A calculation may also rest on runs that weren't added for it."]}}